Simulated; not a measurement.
{"formula": "CuTi2(PO4)3", "space_group": "R-3c", "property": "spin–orbit splittings at the band edges", "method": {"name": "r²SCAN with spin–orbit coupling", "program": "dft", "known_error": "In our tests on 11 semiconductors with no atom heavier than tellurium, r²SCAN's split-off energies were typically 5% under the measured ones (in Carrier and Wei, arXiv:cond-mat/0403409), while its gaps are usually too narrow, and its spin splittings have had only one test against measurement (Sakano et al., arXiv:1205.3005)."}, "notes": ["The bands, and so the gap, were made self-consistent with spin–orbit coupling, with no atom moved.", "The crystal has an inversion, which with time reversal keeps every level twofold, so no band's spins are split.", "Coordinates of k are in the reciprocal axes of the conventional cell.", "The remaining notes are on the crystal's structure and ground state.", "r²SCAN binds monovalent Cu in oxides too weakly against divalent Cu and the metal, by about 0.1 eV for each Cu atom in our test against measurement. So it makes Cu₂O unstable against CuO and Cu, though the real one is stable.", "r²SCAN puts Cu's and Ag's filled d levels too high, so such a compound's gap is typically 0.8 to 1.5 eV too narrow, and can close."], "values": {"r²SCAN_gap_without_the_coupling_eV": 0.67, "r²SCAN_gap_with_the_coupling_eV": 0.65, "valence_top_at": "Γ", "conduction_bottom_at": "near k = (0.08, 0.08, 0)", "valence_spin_splitting_meV": 0, "valence_spin_splitting_coefficient_α_eV_Å": 0, "conduction_spin_splitting_meV": 0, "conduction_spin_splitting_coefficient_α_eV_Å": 0}, "structure": {"cell": {"a": 8.572, "c": 20.879}, "sites": [["Cu", "6b", 0, 0, 0], ["Ti", "12c", 0, 0, 0.1407], ["P", "18e", 0.2891, 0, 0.25], ["O", "36f", 0.0026, 0.1885, 0.19], ["O", "36f", 0.024, 0.1892, 0.9194]], "relaxed_in": "r²SCAN", "starting_structure": "a calculated one from the Materials Project"}, "ground_state": {"method": "r²SCAN", "program": "dft", "energy_above_hull_meV_per_atom": 13, "magnetic_order": "none"}, "notes_on_the_results": {"notes": ["Without the coupling, neither edge is a threefold level that lies clear of the other bands, so no split-off energy is given."]}, "run_times": {"this_property": ["r²SCAN+SOC single point with band energies (36 atoms, 50 k-points, with a search for the band edges over many further k-points): 49 s on 16 vCPUs (AMD EPYC)."]}}